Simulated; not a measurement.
{"formula": "C16H12ClN3S", "space_group": "P-1", "property": "orbital make-up of the electronic states", "method": {"name": "r²SCAN+rVV10, with Löwdin's projections of the states", "program": "our DFT code", "known_error": "In our tests on 61 crystals, our DFT code and VASP agreed within 0.05 eV on a centre and 1 point on a share nine times in ten, but another choice of orbitals often changes a share by 10 to 60% of itself, and typically moves a centre by 0.1 eV, or by 0.3 for an early metal's d and 0.7 for a metal's p."}, "notes": ["Our DFT code projects the states on free atoms' orbitals, made orthogonal by Löwdin's method, and our own script averages over energy, so counts and shares are approximate.", "A shell's centre is the mean energy of the middle 80% of its filled states, over all its element's atoms, and its marks are the means around their 10% and 90% points. Its count includes its share of the bonds, so a formally empty shell has one too.", "Energies are from the valence-band top, and states are counted down to −12 eV. A shell may have gaps between its marks, so its centre is a mean and needn't be a level. Weight in a distant band can pull a mark far out, and the centre too.", "The shares of the highest filled and the lowest empty state are means over any states that are degenerate with them. Those within 0.3 eV can differ, since a flatter band nearby can outweigh that state.", "The rest of the states lies in shells that aren't named, such as most elements' outer s, or in no orbital, as between the atoms.", "The remaining notes are on the crystal's structure and ground state.", "In a crystal of molecules, the gap in r²SCAN+rVV10 was typically 35 to 45% narrower than by G₀W₀ in our tests."], "caution": "Some of these results are doubtful; see the notes after them.", "values": {"filled_shells": {"C 2p": {"electrons_per_atom": 2.8, "centre_eV": -5.01, "lower_mark_eV": -9.6, "upper_mark_eV": -1.3}, "H 1s": {"electrons_per_atom": 0.7, "centre_eV": -5.75, "lower_mark_eV": -10.0, "upper_mark_eV": -3.1}, "N 2p": {"electrons_per_atom": 3.4, "centre_eV": -3.9, "lower_mark_eV": -9.5, "upper_mark_eV": -0.9}, "S 3p": {"electrons_per_atom": 3.8, "centre_eV": -3.53, "lower_mark_eV": -7.8, "upper_mark_eV": -1.2}, "Cl 3p": {"electrons_per_atom": 5.1, "centre_eV": -3.54, "lower_mark_eV": -6.9, "upper_mark_eV": -1.8}}, "shares_within_0.3_eV_of_the_valence_band_top_percent": {"C 2p": 65, "N 2p": 29, "Cl 3p": 3, "H 1s": 2, "S 3p": 1, "the rest": 1}, "shares_within_0.3_eV_of_the_conduction_band_bottom_percent": {"C 2p": 71, "N 2p": 17, "S 3p": 7, "Cl 3p": 2, "H 1s": 1, "the rest": 3}, "shares_of_the_highest_filled_state_percent": {"C 2p": 63, "N 2p": 32, "Cl 3p": 2, "H 1s": 2, "S 3p": 1, "the rest": 1}, "shares_of_the_lowest_empty_state_percent": {"C 2p": 66, "N 2p": 18, "S 3p": 11, "Cl 3p": 1, "H 1s": 1, "the rest": 3}}, "structure": {"cell": {"a": 5.729, "b": 8.558, "c": 14.636, "alpha": 100.68, "beta": 91.04, "gamma": 101.85}, "sites": [["C", "2i", 0.041, 0.0325, 0.2056], ["C", "2i", 0.0708, 0.9548, 0.2841], ["C", "2i", 0.0774, 0.1728, 0.0779], ["C", "2i", 0.0967, 0.2085, 0.6052], ["C", "2i", 0.1285, 0.8108, 0.4389], ["C", "2i", 0.1596, 0.7401, 0.5234], ["C", "2i", 0.1263, 0.138, 0.6815], ["C", "2i", 0.2974, 0.9723, 0.3269], ["C", "2i", 0.2917, 0.4579, 0.8723], ["C", "2i", 0.3243, 0.9005, 0.4026], ["C", "2i", 0.291, 0.5948, 0.213], ["C", "2i", 0.3448, 0.2651, 0.9759], ["C", "2i", 0.3648, 0.5317, 0.7981], ["C", "2i", 0.3644, 0.6667, 0.138], ["C", "2i", 0.4226, 0.3539, 0.9032], ["C", "2i", 0.4303, 0.4992, 0.2451], ["H", "2i", 0.1453, 0.8276, 0.5869], ["H", "2i", 0.0219, 0.6314, 0.5238], ["H", "2i", 0.1338, 0.4812, 0.9073], ["H", "2i", 0.1305, 0.6143, 0.247], ["H", "2i", 0.251, 0.2818, 0.58], ["H", "2i", 0.266, 0.6131, 0.7741], ["H", "2i", 0.301, 0.1559, 0.7161], ["H", "2i", 0.2571, 0.7408, 0.1112], ["H", "2i", 0.3342, 0.709, 0.5281], ["H", "2i", 0.4529, 0.042, 0.3004], ["H", "2i", 0.4746, 0.202, 0.0011], ["H", "2i", 0.5014, 0.9137, 0.4342], ["N", "2i", 0.1354, 0.2567, 0.0081], ["N", "2i", 0.1383, 0.8494, 0.8905], ["N", "2i", 0.1587, 0.9285, 0.8185], ["S", "2i", 0.2749, 0.0892, 0.1376], ["Cl", "2i", 0.3438, 0.4144, 0.3414]], "relaxed_in": "r²SCAN+rVV10", "starting_structure": "a measured one from the Crystallography Open Database"}, "ground_state": {"method": "r²SCAN+rVV10", "program": "our DFT code", "energy_above_hull_meV_per_atom": 285, "magnetic_order": "none"}, "notes_on_the_results": {"notes": ["What a shell has below the lowest energy that is counted, as in the 2s bands of N, O and F, is left out, so its count can be short. That limit may run through a band here, so the marks and centres of H 1s may depend on it.", "The remaining notes are on the crystal's structure and ground state.", "Its volume ends 7% smaller than in the measured structure from which it began. The calculation leaves out thermal and zero-point expansion."]}, "run_times": {"this_property": ["Our DFT code, r²SCAN+rVV10 single point with density of states (66 atoms, 45 k-points, 280-point k-mesh for the density of states): 7.4 min on 16 vCPUs (Intel Xeon)."]}}